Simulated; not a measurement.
{"formula": "Y6AlSe3", "space_group": "P2_1/m", "property": "magnetic ground state among collinear orders", "method": {"name": "r²SCAN+rVV10", "program": "dft", "known_error": "On metals with no moment on V to Ni or in an f shell in our tests, it told rightly whether a magnet has a net moment or is an antiferromagnet in 4 of 7, gave moments to 7 of 18 that have no magnetic order, and made weak magnets' moments several times too large. Its competing phases and elements may have used any of our builds. Put on one zero, their energies agreed within 0.13 meV per atom in nine of ten, but about one magnetic run in fifty ended in another state."}, "notes": ["The moments are spins alone, and a site's is that within a sphere whose radius is about 0.4 of its atom's shortest bond.", "A label such as Y1 counts that element's sites, in the structure's order.", "r²SCAN+rVV10 can give a metal moments that are too large, or that the real one lacks, and can choose the wrong order."], "caution": "Some of these results are doubtful; see the notes after them.", "values": {"magnetic_order": "antiferromagnetic", "kind_of_order_is_decided_in_this_method": true, "net_moment_μB_per_formula_unit": 0.0, "site_moments_μB": {"Y1": [0.07, -0.07], "Y3": [0.2, -0.2], "Y4": [0.12, -0.12], "Y5": [0.22, -0.22], "Y6": [0.17, -0.17], "Al": [0.06, -0.06]}, "list_of_orders": [{"order": "spins opposed in none of the Y5–Y6 pairs at 5.58 Å, all at 6.49 Å and none at 6.53 Å (0.2 μB on only 2/3 of the Y)", "energy_meV_per_magnetic_atom": -4.7}, {"order": "the ground state's order (spins opposed in none of the Y5–Y6 pairs at 5.58 Å, all at 6.49 Å and all at 6.53 Å)", "energy_meV_per_magnetic_atom": -4.4}, {"order": "spins opposed in none of the Y5–Y6 pairs at 5.58 Å, none at 6.49 Å and all at 6.53 Å", "energy_meV_per_magnetic_atom": -3.9}, {"order": "parallel spins (0.2 μB on only 2/3 of the Y)", "energy_meV_per_magnetic_atom": 0}]}, "structure": {"cell": {"a": 11.799, "b": 3.925, "c": 11.983, "beta": 107.89}, "sites": [["Y", "2e", 0.0017, 0.25, 0.3605], ["Y", "2e", 0.1175, 0.25, 0.9277], ["Y", "2e", 0.3777, 0.25, 0.5311], ["Y", "2e", 0.579, 0.25, 0.9011], ["Y", "2e", 0.6992, 0.25, 0.2514], ["Y", "2e", 0.7694, 0.25, 0.7355], ["Al", "2e", 0.4484, 0.25, 0.303], ["Se", "2e", 0.0629, 0.25, 0.1478], ["Se", "2e", 0.352, 0.25, 0.9242], ["Se", "2e", 0.8277, 0.25, 0.5075]], "relaxed_in": "r²SCAN+rVV10", "starting_structure": "a calculated one from the Alexandria database"}, "ground_state": {"method": "r²SCAN+rVV10", "program": "dft", "energy_above_hull_meV_per_atom": 84}, "notes_on_the_results": {"notes": ["By their coarse meshes of k-points, the list's energies can be several meV off.", "Spins are parallel out to 3.93 Å, and opposed in all of the Y4–Y4 pairs at 3.96 Å and in all of the Y4–Y5 pairs at 4.00 Å. The pairs that Se bridges at over 140° are Y–Se–Y at 5.60 Å (176°), all opposed.", "This is the lowest state found from 23 collinear starts. The list's distances and energies, per magnetic atom, are from rougher runs with fewer k-points, on the structure relaxed from parallel spins. With the two compared states relaxed and with the full k-points, this state lies 4.4 meV per magnetic atom below the state whose large Y spins are parallel. The order that is lowest in the list has no final run to set against this one, so the pattern of the opposed spins is in doubt. The list leaves out further states, from +2.7 up. The atoms that count as magnetic here are 2/3 of the Y."]}}